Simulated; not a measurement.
{"formula": "RhPtAuIn", "space_group": "F-43m", "property": "plasma frequency and Fermi velocity", "method": {"name": "r²SCAN", "program": "The DFT code and BoltzTraP2 26.3.1", "known_error": "In our tests on 28 metals, its plasma frequencies missed the measured ones by 13% in the median and were mostly too high, most of all in the magnets Fe and FeSn, at 1.7 and 2.6 times the measured."}, "notes": ["BoltzTraP2 interpolated the bands from 120 irreducible k-points. The sums over the Fermi surface are at 300 K, without spin–orbit coupling. The plasma frequency is Drude's, unscreened. All electrons are taken to have one mean free path λ, which isn't calculated. Correlations that make electrons heavier are left out."], "structure": {"cell": {"a": 6.413}, "sites": [["Rh", "4a", 0, 0, 0], ["Pt", "4b", 0.5, 0.5, 0.5], ["Au", "4c", 0.25, 0.25, 0.25], ["In", "4d", 0.75, 0.75, 0.75]], "relaxed_in": "r²SCAN", "starting_structure": "a calculated one from the Alexandria database"}, "values": {"plasma_frequency_eV": 5.15, "rms_fermi_velocity_1e5_m_per_s": 9.35, "resistivity_times_mean_free_path_1e-16_ohm_m2": 17.4}, "ground_state": {"method": "r²SCAN", "program": "dft", "energy_above_hull_meV_per_atom": 74, "magnetic_order": "none"}, "notes_on_the_results": {"notes": ["On their own k-mesh, these sums have 0.19 states per eV and atom at the Fermi level."]}, "run_times": {"this_property": ["r²SCAN single point with band energies, 3 runs (4 atoms, 9×9×9 k-mesh): from 9 s (bands at 47 k-points) to 25 s (bands at 320 k-points) on 4 vCPUs (Intel Xeon), summing to 46 s.", "BoltzTraP2, band interpolation and Boltzmann transport, 2 runs (4 atoms, 5 bands): 7 s (47 irreducible k-points) and 9 s (120 irreducible k-points) on 4 vCPUs (AMD EPYC).", "Together these used 4.1 vCPU-minutes."]}}